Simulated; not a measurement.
{"formula": "ScCu6Al6", "space_group": "Immm", "property": "optical response and colour of a metal", "method": {"name": "r²SCAN", "program": "dft", "known_error": "In our tests on 21 metals, its reflectance near 633 nm missed the measured one by 4 percentage points in the median, but by 19 to 28 in copper, TiN and AuAl₂, and in an earlier test by 38 in VN."}, "notes": ["The spectrum is that of independent particles, without local fields or spin–orbit coupling. The free electrons' damping isn't calculated, but taken as 0.1 eV. The transitions between bands are smeared by 0.1 eV, and their lifetimes, which would smooth peaks and dips, are left out.", "A reflectance is a flat surface's at normal incidence, and the colour is that of its mirror reflection in daylight. They and ε are means over polarisations. The film is free-standing and has that mean ε, and the sunlight is AM1.5G. The sphere is far smaller than the wavelength, and a value for a range is a mean over photon energy. The dip is the lowest clear local minimum from 390 to 750 nm, and its place is only rough.", "r²SCAN puts the filled d bands of Cu too high, so any transitions from them begin too low, in a true metal by some tenths of an eV.", "The lowest plasmon is taken as the first energy at which ε₁ rises through zero with an ε₂ under 2, or under 5 if that zero is sharp. The strongest peak of energy loss can lie far higher. Over 8 eV ε₁ often grazes zero, so the plasmon can be many eV wide, and another zero could have counted. Its energy hasn't been tested against measurement."], "values": {"unscreened_plasma_energy_of_free_electrons_eV": 5.34, "least_unscreened_plasma_energy_over_polarisations_eV": 4.77, "polarisation_of_plasmon_and_onset": "along a", "lowest_plasmon_eV": 16.05, "interband_onset_eV": null, "reflectance_percent": {"450 nm": 55, "550 nm": 56, "633 nm": 59, "650 nm": 59}, "permittivity_at_633_nm": {"ε1": -3.2, "ε2": 21}, "dip_in_reflectance": {"wavelength_nm": 420, "reflectance_percent": 54}, "interband_ε2": {"0.5 eV": 66, "0.75 eV": 43, "1 eV": 29, "1.25 eV": 30, "1.5 eV": 26, "2 eV": 20, "3 eV": 17, "5 eV": 7.7}, "plasmonic_quality_−ε1/ε2_at_633_nm": 0.15, "colour_CIELAB": {"L*": 80, "a*": 1, "b*": 2, "C*": 2}, "sunlight_absorbed_by_an_opaque_piece_percent": 36, "daylight_through_a_10_nm_film_percent": 22, "width_of_hyperbolic_range_eV": 0.0, "absorption_of_a_small_sphere_in_water_um2_per_um3": {"400 to 700 nm": 14, "700 to 1350 nm": 4.8}, "mean_interband_ε2_from_800_to_2500_nm": 36}, "structure": {"cell": {"a": 4.97, "b": 8.445, "c": 8.576}, "sites": [["Sc", "2a", 0, 0, 0], ["Cu", "4h", 0, 0.2684, 0.5], ["Cu", "8k", 0.25, 0.25, 0.25], ["Al", "4g", 0, 0.3433, 0], ["Al", "4i", 0, 0, 0.3457], ["Al", "4j", 0.5, 0, 0.1926]], "relaxed_in": "r²SCAN", "starting_structure": "a calculated one from the Alexandria database"}, "ground_state": {"method": "r²SCAN", "program": "dft", "energy_above_hull_meV_per_atom": 0, "magnetic_order": "none"}, "notes_on_the_results": {"notes": ["The free electrons' plasma energy is 5.34 eV (6.3 along a, 4.9 along b and 4.8 along c). The plasmon is given for light polarised along a, where the crystal conducts best. With the transitions between bands, the lowest plasmon lies at 16.05 eV, where that polarisation's ε₁ rises through zero and ε₂, with the free electrons' part, is 0.59.", "For light polarised along a, the ε₂ of the transitions between bands is already over 1 at 0.3 eV, the lowest energy that is looked at, so no onset is given. A clear window, in which it stays under 1 just above the plasmon, is looked for only where the plasmon lies under 5 eV.", "At 633 nm, by axis, ε is −7.8 + 18i along a, 4.8 + 24i along b and −6.5 + 21i along c. Depending on the polarisation, it reflects 62% along a, 53% along b and 61% along c, a contrast of 8 points by the unrounded values.", "The absorption of a small sphere of it in water has no strong, clear peak between 0.5 and 5 eV, but rises to 65 μm² per μm³ by 5 eV. The sphere's plasmon needs ε₁ near −3.5 and a small ε₂.", "From 1.19 eV to 2.59 eV, ε₁ is negative for one polarisation and positive for another. But to count as hyperbolic it has to be larger in size than ε₂ in both, and no such range is 0.05 eV wide. Within that stretch it comes nearest at 2.08 eV, where ε is −6.7 + 17i along a, 5.6 + 24i along b and −5.4 + 18i along c."]}, "run_times": {"this_property": ["r²SCAN single point with independent-particle optics (13 atoms, 375 k-points, 135 bands, k·p interpolation between the k-points): 2.0 min on 4 vCPUs (AMD EPYC)."]}}